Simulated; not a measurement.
{"formula": "Sc4Ni2InSi4", "space_group": "C2/m", "property": "plasma frequency and Fermi velocity", "method": {"name": "r²SCAN", "program": "The DFT code and BoltzTraP2 26.3.1", "known_error": "In our tests on 28 metals, its plasma frequencies missed the measured ones by 13% in the median and were mostly too high, most of all in the magnets Fe and FeSn, at 1.7 and 2.6 times the measured."}, "notes": ["BoltzTraP2 interpolated the bands from 2577 irreducible k-points. The sums over the Fermi surface are at 300 K, without spin–orbit coupling. The plasma frequency is Drude's, unscreened. All electrons are taken to have one mean free path λ, which isn't calculated. Correlations that make electrons heavier are left out."], "values": {"plasma_frequency_eV": 2.01, "rms_fermi_velocity_1e5_m_per_s": 2.81, "resistivity_times_mean_free_path_1e-16_ohm_m2": 37.2, "lowest_plasma_frequency_eV": 1.52, "highest_plasma_frequency_eV": 2.53, "resistivity_times_mean_free_path_along_best_axis_1e-16_ohm_m2": 25.3, "resistivity_times_mean_free_path_along_worst_axis_1e-16_ohm_m2": 57.8}, "structure": {"cell": {"a": 14.51, "b": 3.951, "c": 6.658, "beta": 108.33}, "sites": [["Sc", "4i", 0.3427, 0, 0.0658], ["Sc", "4i", 0.4138, 0, 0.6157], ["Ni", "4i", 0.2208, 0, 0.6234], ["In", "2a", 0, 0, 0], ["Si", "4i", 0.0677, 0, 0.6549], ["Si", "4i", 0.1996, 0, 0.2569]], "relaxed_in": "r²SCAN", "starting_structure": "a calculated one, made by putting other elements into a structure from the Materials Project or the Crystallography Open Database and relaxing it with the learned potential PET-OMat"}, "ground_state": {"method": "r²SCAN", "program": "dft", "energy_above_hull_meV_per_atom": 0, "magnetic_order": "none"}, "notes_on_the_results": {"notes": ["The plasma frequency is 2.53 eV along b, 1.86 at 14° from the normal to the bc plane and 1.52 at 14° from c, with a root mean square of 2.01. On their own k-mesh, these sums have 0.32 states per eV and atom at the Fermi level.", "The resistivity times λ is 25.3 × 10⁻¹⁶ Ω m² along b, 41.9 at 6° from the normal to the bc plane and 57.8 at 6° from c, with a harmonic mean of 37.2."]}, "run_times": {"this_property": ["r²SCAN single point with band energies, 8 runs (11 atoms, 240 k-points): from 13 s (bands at 121 k-points) to 46 s (bands at 1,288 k-points) on 16 vCPUs (AMD EPYC), summing to 3.2 min.", "BoltzTraP2, band interpolation and Boltzmann transport, 4 runs (11 atoms, 6 bands): from 3 s (121 irreducible k-points) to 32 s (2,577 irreducible k-points) on 4 vCPUs (AMD EPYC), summing to 44 s.", "Together these used 55 vCPU-minutes."]}}